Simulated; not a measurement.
{"formula": "C10H8CoN2O6V2", "space_group": "P-1", "property": "refractive index and optical absorption", "method": {"name": "r²SCAN+rVV10 by independent particles, moved to HSE06's gap, without excitons, local fields, phonons or spin–orbit coupling", "program": "dft", "known_error": "We have no test on magnets, and in our tests on 54 other crystals with direct gaps over 1.2 eV, it missed the refractive index measured below the gap by 3% on average."}, "notes": ["The onsets share the error of HSE06's gap. In our tests on 44 magnetic insulators of 3d metals, HSE06 missed the measured gap, mostly an edge of absorption, by 0.7 eV on average, and was usually too wide.", "Coordinates of k are in the reciprocal axes of the conventional cell.", "The remaining notes are on the crystal's structure and ground state.", "Without a U, the gap in r²SCAN+rVV10 of a compound with moments on an open d shell can be several times too narrow.", "r²SCAN+rVV10 can choose the wrong magnetic order, or give one to a crystal that really has none."], "caution": "Some of these results are doubtful; see the notes after them.", "structure": {"cell": {"a": 8.015, "b": 8.467, "c": 9.915, "alpha": 87.03, "beta": 77.16, "gamma": 75.8}, "sites": [["N", "2i", 0.0154, 0.3492, 0.2532], ["N", "2i", 0.3378, 0.6626, 0.3621], ["H", "2i", 0.022, 0.1118, 0.2117], ["H", "2i", 0.028, 0.5865, 0.2751], ["H", "2i", 0.2266, 0.9024, 0.3224], ["H", "2i", 0.2513, 0.0913, 0.9944], ["H", "2i", 0.2563, 0.5883, 0.0632], ["H", "2i", 0.3074, 0.586, 0.83], ["H", "2i", 0.4437, 0.9141, 0.1017], ["H", "2i", 0.4672, 0.4249, 0.3856], ["Co", "2i", 0.1644, 0.6596, 0.5509], ["V", "2i", 0.2287, 0.2246, 0.5292], ["V", "2i", 0.3772, 0.9095, 0.7028], ["C", "2i", 0.0791, 0.2139, 0.1752], ["C", "2i", 0.0804, 0.479, 0.2104], ["C", "2i", 0.208, 0.2028, 0.0549], ["C", "2i", 0.2083, 0.4793, 0.0912], ["C", "2i", 0.2763, 0.3381, 0.011], ["C", "2i", 0.3319, 0.7972, 0.2836], ["C", "2i", 0.4082, 0.4748, 0.8021], ["C", "2i", 0.412, 0.3355, 0.8836], ["C", "2i", 0.4537, 0.803, 0.1614], ["C", "2i", 0.4663, 0.5301, 0.319], ["O", "2i", 0.0356, 0.1992, 0.5119], ["O", "2i", 0.2134, 0.423, 0.5452], ["O", "2i", 0.2697, 0.8004, 0.6331], ["O", "2i", 0.2834, 0.1224, 0.6799], ["O", "2i", 0.3582, 0.868, 0.8652], ["O", "2i", 0.3929, 0.1416, 0.3833]], "relaxed_in": "r²SCAN+rVV10", "starting_structure": "a measured one from the Crystallography Open Database"}, "values": {"refractive_index_at_long_wavelengths": 1.91, "electronic_permittivity": 3.65, "refractive_index_at_589_nm": 1.98, "refractive_index_at_589_nm_by_polarisation": {"at 39° from a": 1.84, "at 19° from b": 2.03, "at 51° from a": 2.06}, "birefringence_at_long_wavelengths": 0.207, "birefringence_at_589_nm": 0.224, "abbe_number": 16, "onset_of_direct_absorption_at_1_per_μm_eV": 3.22, "onset_above_band_gap_eV": 0.02, "onset_of_direct_absorption_at_10_per_μm_eV": 3.87, "direct_absorption_at_589_nm_per_μm": 0, "efficiency_of_an_ideal_solar_cell_0.5_μm_thick_by_direct_absorption_percent": 2.7}, "ground_state": {"method": "r²SCAN+rVV10", "program": "dft", "energy_above_hull_meV_per_atom": 177, "magnetic_order": "antiferromagnetic"}, "notes_on_the_results": {"notes": ["Every transition is moved up by 1.72 eV, which makes the least direct gap 3.22 eV, as in HSE06. That is also its band gap, to within 0.02 eV.", "The transition across r²SCAN+rVV10's least direct gap, at the zone-boundary point k = (0.5, 0, 0.5), is weak: its Kane energy 2|p|²/m is 0.03 eV, as a mean over polarisations. The first transition at that point whose mean Kane energy is 1 eV or more lies 2.54 eV higher.", "The polarisations' onsets lie close together: their spread, from where one reaches 1 per μm to where all do, is 0.08 eV.", "Up to 10 eV, the mean ε₂, smoothed by 0.1 eV, has peaks of 1.3 at 4.1 eV, 5.8 at 6.0 eV, 5.3 at 7.3 eV and 2.4 at 9.1 eV.", "The shift exceeds the gap that it corrects, so the strength of the absorption near the edge is uncertain. Where that absorption is strong, the index is uncertain too, even at long wavelengths. In a magnet one shift for all transitions is crude, and those within an ion's own shell, which colour many such crystals, are missing."]}, "run_times": {"this_property": ["HSE06 single point with band energies (58 atoms, 12 k-points, bands at 6 k-points, spin-polarised): 2.4 min on 32 vCPUs (AMD EPYC).", "r²SCAN+rVV10 single point with independent-particle optics (58 atoms, 80 k-points, 315 bands, k·p interpolation between the k-points, spin-polarised): 8.8 min on 16 vCPUs (AMD EPYC).", "r²SCAN+rVV10 single point with independent-particle optics (58 atoms, 80 k-points, 1 k-point for the optics, 107 empty bands, spin-polarised): 9.5 min on 16 vCPUs (AMD EPYC).", "Together these used 6.2 vCPU-hours."]}}